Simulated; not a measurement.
{"material": "amorphous SiO₂/largely crystalline HfO₂ with an oxide layer of 50% Po and 50% Y, at 3.6×10¹⁴ cations/cm²", "family": "thinner and thicker dipole layers between amorphous silica and largely crystalline hafnia", "design": {"dopant": "Y", "codopant": "Po", "share": 50, "cations": 4}, "added_cations_1e14_per_cm2": {"Po": 1.81, "Y": 1.81}, "method": "Learned potentials made this structure. NEP89 quenched the two films, and PET-MAD relaxed them, and then, with every mass set to 25 u, melted the middle of the stack at 5000 K, held it at 3200 K for 4.5 ps, cooled it to 1400 K in 9 ps and then to 100 K, and relaxed it. r²SCAN at 500 eV (PAW, Γ point, dipole correction) then relaxed it for up to 12 steps, towards 0.12 eV/Å. Atoms tagged 0 stayed where the potentials put them, and those tagged 2 moved as one body. The undoped stacks' and crystalline oxides' values were calculated beforehand in the DFT code, with the same PAW files. A threshold shift is the vacuum step of a blank, which is the same stack with a layer of HfO₂, less this stack's. The blank's layer has as many cations as this one. What HSE06 adds to the blank is taken from a blank with eight. No cell was tested for whether bonds still join the silica to the hafnia.", "check_against_measurements": "At this dose the method failed its check. With La, Al and Y, mean shifts from the blank were 0.165 V off, where predicting no shift gives 0.166, though the three came out in the measured order. From the stack with no layer, which wasn't the check's zero, they were 0.05 V off. The measured values were interpolated or scaled from other doses, and the other elements and quantities are unchecked at this one. No measured shift was compared for Po. Measured with Y alone, in other stacks: −0.14 V for 0.1 nm of its oxide, and −0.22 V for 0.7 nm (Zheng et al., IEEE Transactions on Electron Devices, 2022).", "limits": "There is no silicon channel, gate metal or fixed charge, and the layer was put at the interface by hand. The potentials have no explicit long-range electrostatics. PET-MAD's energies favour large dipoles more than r²SCAN's do, so it probably exaggerates differences between layers. The slab's free faces can set its gap. The melt's height is fixed by an assumed volume for each oxide, which the added thickness mostly repeats.", "note": "This is one small glass. Its step scatters from glass to glass by 0.6 to 1.2 V, depending on the layer, so only the mean of many is a prediction. A state's shares are as the DFT code divides it among the atoms, and another division would give other shares.", "zero_of_the_shifts": "The blank only adds HfO₂ to HfO₂, which should shift nothing, yet its vacuum step lies 0.21 ± 0.05 V from that of the stack with no layer, for an unknown cause. So the zero of these shifts is unsure by about that much, and those from the blank were mostly more negative than the measured ones.", "threshold_shift_of_all_cells_V": {"mean": -0.517, "standard_error": 0.073, "cells": 127, "mean_from_the_stack_with_no_layer": -0.297}, "r2SCAN": {"vacuum_step_hafnia_less_silica_eV": -0.093, "slab_gap_eV": 2.1, "highest_filled_state_shares": {"Si": 0.0, "O": 0.95, "Hf": 0.05, "Y": 0.0, "Po": 0.0}, "lowest_empty_state_shares": {"Si": 0.03, "O": 0.45, "Hf": 0.0, "Y": 0.01, "Po": 0.51}, "threshold_shift_V": -1.068, "largest_force_left_eV_per_angstrom": 2.088, "dopants": {"Po": {"effective_coordination_number": 3.36, "oxygen_bond_angstrom": 2.045, "share_of_its_oxygens_on_Si": 0.71, "share_of_its_oxygens_on_Hf": 0.0}, "Y": {"effective_coordination_number": 4.92, "oxygen_bond_angstrom": 2.208, "share_of_its_oxygens_on_Si": 0.5, "share_of_its_oxygens_on_Hf": 0.5}}, "Si_O_Si_bridges": 43, "oxygens_on_one_Si": 10, "O_O_bonds": 0}, "structure_from_the_learned_potentials": {"cell_angstrom": [10.5, 10.5, 28.0], "elements": "Si Si O O Si O O Si O Si Si Si O O O O Si Si O O O O Si O O O O O Si O Si O O O O O Si O Si O Si O O O O O O O O O Si O Si Si Si Si O Si O O O O O Si Si O O O O O O Si O Hf O Hf O O O O O O O O O Hf O Hf Hf O O O O O O Hf Hf O Hf Hf O O O O O O Hf Hf O Hf Hf Hf O O Hf O Hf O O Hf O Hf O O Hf Hf O Hf O O O O O O Hf O O O O Hf O Hf O O O O O O O Y Po O Po Y O", "tags": "01100001000110100010110101011010010101101011100000010111000111101101010122212111112121121221121211112112222111212221222222221211222111221122111111111111111", "positions_angstrom": [[4.136, 7.156, 6.28], [4.773, 10.124, 13.696], [4.337, 3.088, 13.174], [8.192, 3.64, 8.598], [0.783, 10.255, 5.932], [3.46, 0.611, 8.964], [5.888, 6.121, 8.498], [7.619, 5.885, 13.342], [10.328, 5.417, 7.877], [1.398, 2.364, 6.425], [1.23, 7.497, 5.851], [5.671, 3.771, 13.869], [4.228, 6.26, 13.558], [1.045, 3.868, 6.001], [2.375, 2.879, 9.667], [9.166, 0.664, 8.797], [3.33, 0.616, 7.356], [4.938, 7.411, 8.895], [5.516, 0.301, 15.018], [4.761, 0.127, 6.817], [5.366, 8.702, 13.313], [8.187, 6.852, 12.106], [5.347, 4.935, 7.476], [2.938, 1.262, 11.614], [4.253, 4.158, 8.386], [4.789, 7.445, 15.689], [7.31, 9.97, 7.033], [8.68, 4.816, 10.797], [5.287, 7.296, 14.162], [4.71, 5.647, 6.161], [8.566, 3.396, 10.137], [0.608, 2.029, 7.806], [0.932, 1.259, 5.296], [1.034, 0.596, 9.977], [3.703, 7.352, 7.839], [3.262, 5.053, 10.816], [5.804, 9.42, 7.101], [4.759, 2.818, 10.646], [9.37, 6.243, 11.162], [8.168, 1.87, 6.651], [10.475, 1.51, 9.167], [9.794, 10.191, 6.528], [3.159, 9.943, 13.944], [5.195, 0.67, 12.489], [1.583, 6.594, 9.623], [0.265, 6.257, 5.408], [1.03, 7.616, 7.48], [5.348, 8.243, 6.033], [2.071, 10.156, 6.95], [5.714, 8.797, 8.605], [7.937, 3.423, 7.025], [10.045, 2.687, 10.172], [8.584, 0.428, 7.275], [2.496, 1.307, 10.065], [3.698, 3.815, 9.866], [2.792, 6.619, 10.687], [6.418, 3.913, 6.848], [10.377, 4.962, 6.314], [2.784, 7.264, 5.423], [4.206, 7.359, 10.308], [1.789, 9.18, 17.258], [7.655, 2.374, 11.053], [6.744, 2.551, 14.051], [0.256, 6.779, 8.645], [4.365, 1.983, 11.999], [9.601, 7.118, 9.752], [2.973, 2.084, 6.727], [0.182, 5.915, 12.021], [0.846, 8.879, 5.081], [9.865, 5.659, 17.273], [8.918, 4.305, 6.07], [6.919, 1.215, 14.92], [3.528, 0.392, 22.855], [10.148, 7.389, 21.392], [6.014, 2.14, 21.092], [8.444, 5.592, 18.68], [6.012, 5.639, 21.099], [7.24, 1.487, 16.456], [9.917, 0.4, 19.245], [7.348, 3.667, 18.576], [4.602, 7.377, 19.218], [1.915, 2.015, 17.191], [0.763, 9.138, 21.099], [2.027, 7.444, 19.12], [0.76, 5.64, 21.105], [0.597, 7.454, 17.632], [9.831, 9.16, 17.264], [2.235, 2.14, 22.484], [5.807, 7.442, 17.518], [8.776, 3.888, 22.86], [8.737, 2.145, 20.896], [7.009, 9.086, 17.21], [9.928, 2.143, 17.215], [3.49, 2.147, 20.9], [7.374, 0.466, 18.908], [10.148, 3.89, 21.389], [3.281, 2.147, 18.75], [1.611, 7.276, 14.85], [0.715, 3.884, 17.281], [8.631, 2.136, 18.75], [6.013, 9.139, 21.096], [1.856, 5.848, 17.218], [9.845, 3.87, 19.22], [3.488, 9.138, 20.903], [3.526, 3.889, 22.858], [8.734, 5.639, 20.903], [2.234, 5.638, 22.488], [3.182, 9.167, 18.824], [6.457, 4.798, 12.895], [8.43, 9.112, 18.723], [2.234, 9.138, 22.487], [0.701, 0.4, 17.659], [8.777, 0.392, 22.85], [8.775, 7.389, 22.862], [7.483, 9.138, 22.484], [4.62, 3.922, 19.233], [10.151, 0.39, 21.383], [6.335, 3.888, 22.91], [3.485, 5.639, 20.902], [7.485, 2.14, 22.48], [3.525, 7.389, 22.857], [4.901, 0.39, 21.385], [6.338, 0.391, 22.91], [1.085, 3.888, 22.916], [3.118, 5.678, 18.871], [7.483, 5.638, 22.487], [5.186, 4.219, 15.342], [5.832, 0.298, 17.566], [1.088, 0.39, 22.91], [1.085, 7.392, 22.919], [6.335, 7.39, 22.912], [1.304, 4.177, 15.327], [4.63, 0.428, 19.284], [6.852, 6.907, 14.309], [4.897, 3.889, 21.384], [8.737, 9.136, 20.902], [4.782, 2.133, 17.348], [7.383, 7.372, 19.006], [0.763, 2.141, 21.096], [4.898, 7.387, 21.386], [2.098, 0.415, 19.124], [5.702, 4.023, 17.403], [9.874, 7.4, 19.236], [6.93, 5.701, 17.233], [2.377, 7.557, 11.951], [7.988, 0.358, 14.005], [4.381, 5.576, 17.339], [8.781, 5.092, 14.084], [10.019, 2.249, 13.063], [3.218, 5.621, 15.38], [8.766, 1.026, 12.229], [4.534, 9.251, 17.406], [1.62, 8.625, 13.451], [0.093, 4.332, 13.546], [2.084, 3.897, 18.839]]}, "structure_after_r2SCAN": {"cell_angstrom": [10.5, 10.5, 28.0], "elements": "Si Si O O Si O O Si O Si Si Si O O O O Si Si O O O O Si O O O O O Si O Si O O O O O Si O Si O Si O O O O O O O O O Si O Si Si Si Si O Si O O O O O Si Si O O O O O O Si O Hf O Hf O O O O O O O O O Hf O Hf Hf O O O O O O Hf Hf O Hf Hf O O O O O O Hf Hf O Hf Hf Hf O O Hf O Hf O O Hf O Hf O O Hf Hf O Hf O O O O O O Hf O O O O Hf O Hf O O O O O O O Y Po O Po Y O", "tags": "01100001000110100010110101011010010101101011100000010111000111101101010122212111112121121221121211112112222111212221222222221211222111221122111111111111111", "positions_angstrom": [[4.136, 7.156, 6.28], [5.196, 11.002, 14.11], [4.15, 3.513, 13.229], [8.192, 3.64, 8.598], [0.783, 10.255, 5.932], [3.46, 0.611, 8.964], [5.888, 6.121, 8.498], [7.35, 6.286, 13.159], [10.328, 5.417, 7.877], [1.398, 2.364, 6.425], [1.23, 7.497, 5.851], [5.257, 4.466, 14.022], [4.216, 7.836, 13.657], [1.045, 3.868, 6.001], [2.453, 2.9, 9.731], [9.166, 0.664, 8.797], [3.33, 0.616, 7.356], [4.938, 7.411, 8.895], [5.75, 1.288, 15.448], [4.761, 0.127, 6.817], [6.098, 9.687, 13.81], [7.817, 7.057, 11.744], [5.347, 4.935, 7.476], [3.221, 1.33, 11.636], [4.253, 4.158, 8.386], [5.063, 8.324, 15.907], [7.31, 9.97, 7.033], [8.91, 5.037, 10.584], [5.622, 8.287, 14.43], [4.71, 5.647, 6.161], [8.652, 3.57, 10.129], [0.608, 2.029, 7.806], [0.932, 1.259, 5.296], [1.094, 0.686, 10.07], [3.703, 7.352, 7.839], [3.294, 5.106, 10.818], [5.804, 9.42, 7.101], [4.876, 3.05, 10.714], [9.224, 6.563, 11.052], [8.168, 1.87, 6.651], [10.493, 1.5, 9.187], [9.794, 10.191, 6.528], [3.659, 10.671, 14.242], [5.592, 1.415, 12.785], [1.558, 6.47, 9.573], [0.265, 6.257, 5.408], [1.03, 7.616, 7.48], [5.348, 8.243, 6.033], [2.071, 10.156, 6.95], [5.714, 8.797, 8.605], [7.937, 3.423, 7.025], [10.033, 2.685, 10.168], [8.584, 0.428, 7.275], [2.596, 1.338, 10.138], [3.739, 3.886, 9.885], [2.756, 6.633, 10.643], [6.418, 3.913, 6.848], [10.377, 4.962, 6.314], [2.784, 7.264, 5.423], [4.171, 7.419, 10.288], [1.602, 10.205, 17.476], [7.748, 2.814, 11.299], [6.507, 3.573, 14.531], [0.256, 6.779, 8.645], [4.448, 2.356, 12.128], [9.585, 7.35, 9.62], [2.973, 2.084, 6.727], [-0.083, 6.501, 12.111], [0.846, 8.879, 5.081], [9.672, 6.686, 17.497], [8.918, 4.305, 6.07], [7.017, 2.355, 15.396], [3.268, 1.426, 23.082], [9.888, 8.424, 21.619], [5.754, 3.174, 21.319], [8.242, 6.596, 18.915], [5.752, 6.673, 21.326], [7.217, 2.663, 16.945], [9.674, 1.449, 19.449], [7.095, 4.713, 18.864], [4.356, 8.384, 19.458], [1.749, 3.047, 17.398], [0.503, 10.172, 21.326], [1.794, 8.478, 19.357], [0.501, 6.674, 21.332], [0.372, 8.508, 17.881], [9.635, 10.205, 17.517], [1.975, 3.175, 22.711], [5.667, 8.467, 17.853], [8.517, 4.923, 23.087], [8.478, 3.179, 21.123], [6.851, 10.119, 17.489], [9.768, 3.2, 17.443], [3.23, 3.181, 21.127], [7.124, 1.477, 19.22], [9.888, 4.924, 21.616], [3.069, 3.173, 18.962], [1.619, 8.275, 14.773], [0.498, 4.91, 17.52], [8.372, 3.151, 18.944], [5.753, 10.173, 21.323], [1.675, 6.936, 17.405], [9.61, 4.9, 19.418], [3.229, 10.172, 21.13], [3.266, 4.923, 23.085], [8.475, 6.673, 21.13], [1.974, 6.672, 22.715], [2.968, 10.192, 19.039], [5.981, 5.406, 12.914], [8.241, 10.158, 18.988], [1.974, 10.172, 22.714], [0.506, 1.433, 17.895], [8.517, 1.426, 23.077], [8.515, 8.424, 23.089], [7.223, 10.172, 22.711], [4.398, 4.96, 19.425], [9.891, 1.424, 21.61], [6.076, 4.922, 23.136], [3.225, 6.673, 21.129], [7.225, 3.175, 22.707], [3.265, 8.423, 23.084], [4.641, 1.424, 21.612], [6.078, 1.426, 23.137], [0.825, 4.922, 23.143], [2.909, 6.726, 19.091], [7.223, 6.672, 22.714], [4.655, 5.175, 15.334], [5.641, 1.31, 17.845], [0.828, 1.425, 23.137], [0.825, 8.426, 23.146], [6.075, 8.424, 23.139], [1.138, 5.23, 15.541], [4.37, 1.449, 19.48], [6.9, 7.417, 14.247], [4.637, 4.923, 21.611], [8.477, 10.17, 21.128], [4.614, 3.15, 17.552], [7.174, 8.379, 19.266], [0.503, 3.176, 21.323], [4.638, 8.422, 21.613], [1.867, 1.45, 19.342], [5.478, 5.036, 17.647], [9.641, 8.425, 19.459], [6.744, 6.694, 17.454], [2.237, 7.39, 11.935], [8.221, 1.646, 14.536], [4.182, 6.597, 17.533], [8.517, 5.448, 13.828], [10.262, 2.994, 13.022], [2.975, 6.72, 15.643], [8.875, 1.714, 12.602], [4.365, 10.223, 17.627], [2.538, 9.058, 13.198], [-0.003, 5.076, 13.7], [1.867, 4.947, 19.044]]}, "run_times": ["melt and quench of 2 cells with the learned potential PET-MAD, 64 runs (155 atoms): 2,011 to 4,575 s each on 4 vCPUs (AMD EPYC, Intel Xeon).", "r²SCAN relaxation, 128 runs (155 atoms): 317 to 1,698 s each on 16 vCPUs (AMD EPYC, Intel Xeon).", "HSE06 single point, 4 runs (155 atoms): 602 to 861 s each on 16 vCPUs (AMD EPYC)."]}